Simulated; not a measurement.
{"formula": "Y2O3", "space_group": "Ia-3", "property": "Raman spectrum", "method": {"name": "harmonic modes at Γ, from force constants, Born charges and Raman tensors by perturbation theory in r²SCAN, with Placzek's formula for a powder's areas at 532 nm and 300 K, off resonance", "program": "Our DFT code, with our own scripts for the modes, their symmetries and their areas", "known_error": "In our tests on 40 insulators, half of 110 measured Raman lines were met within 1.4%, and nine in ten within 7%; the line of largest area was the one that is measured strongest in 8 of 10 crystals (whose spectra we took from memory), and no efficiency was set against a measured one."}, "notes": ["Strongest means of largest area. Widths aren't calculated, and a narrow line may stand taller.", "The remaining notes are on the crystal's structure and ground state.", "The gap in r²SCAN is typically 20 to 30% too narrow, by our tests."], "caution": "The crystal's structure or ground state is in some doubt; see the notes after the results.", "structure": {"cell": {"a": 10.61}, "sites": [["Y", "8a", 0, 0, 0], ["Y", "24d", 0.2825, 0, 0.25], ["O", "48e", 0.0983, 0.1408, 0.6299]], "relaxed_in": "r²SCAN", "starting_structure": "a measured one from the Crystallography Open Database"}, "values": {"lines_allowed_by_symmetry": 22, "strongest_line_cm-1": 375, "strongest_line_percent_of_area": 69, "strongest_line_efficiency_1e-9_per_cm_per_sr": 140, "total_efficiency_1e-9_per_cm_per_sr": 200, "lines": [{"frequency_cm-1": 129, "symmetry": "Tg", "area_percent_of_strongest": 3, "kinetic_energy_and_motion": "Y 91%"}, {"frequency_cm-1": 158, "symmetry": "Ag", "area_percent_of_strongest": 6, "kinetic_energy_and_motion": "Y 90%"}, {"frequency_cm-1": 313, "symmetry": "Tg", "area_percent_of_strongest": 2, "kinetic_energy_and_motion": "O 93%; stretches Y–O"}, {"frequency_cm-1": 326, "symmetry": "Eg", "area_percent_of_strongest": 4, "kinetic_energy_and_motion": "O 97%; stretches Y–O"}, {"frequency_cm-1": 375, "symmetry": "Tg", "area_percent_of_strongest": 100, "kinetic_energy_and_motion": "O 92%; stretches Y–O"}, {"frequency_cm-1": 378, "symmetry": "Eg", "area_percent_of_strongest": 7, "kinetic_energy_and_motion": "O 93%; stretches Y–O"}, {"frequency_cm-1": 462, "symmetry": "Tg", "area_percent_of_strongest": 10, "kinetic_energy_and_motion": "O 99%; stretches Y–O"}, {"frequency_cm-1": 592, "symmetry": "Tg", "area_percent_of_strongest": 6, "kinetic_energy_and_motion": "O 95%; stretches Y–O"}], "other_lines_cm-1": [136, 181, 194, 233, 241, 319, 346, 356], "optical_modes_by_where_symmetry_allows_them": {"Raman": "4Ag + 4Eg + 14Tg", "infrared": "16Tu", "neither Raman nor infrared": "5Au + 5Eu"}, "mean_electronic_permittivity": 3.75}, "measured": ["The measured highest Raman-active phonon that isn't an LO mode is 592 cm⁻¹, at room temperature, by Raman scattering, on a powder (Abrashev et al., Journal of Applied Physics, 2014).", "A measured frequency includes anharmonicity, which a harmonic one leaves out, and a mode that the measurement doesn't see can lie higher.", "Measured: electronic permittivity 3.7 (from n squared).", "Measured: electronic permittivity 3.7 (square of refractive index).", "Measured: electronic permittivity 3.64."], "ground_state": {"method": "r²SCAN", "program": "our DFT code", "energy_above_hull_meV_per_atom": 0, "magnetic_order": "none"}, "notes_on_the_results": {"notes": ["Of the 22 lines, 8 are described in full, and 6 of the highest aren't listed at all. What is described has about 96% of the area, and takes in every line that has 3% of the strongest one's area or more.", "A separate calculation of its harmonic spectrum, by frozen waves, found no imaginary mode at its own wavevectors.", "The remaining notes are on the crystal's structure and ground state.", "Only estimates put some other structures of this formula higher, so one may still be lower. They rest partly on a stored DFT result in ABINIT's r²SCAN, shifted by a fit to the scale of our DFT code's r²SCAN, and partly on structures that a learned potential relaxed, and DFT didn't."]}, "run_times": {"this_property": ["Our DFT code, r²SCAN DFPT Γ-point phonons, permittivity and Born charges with their ground state (40 atoms, 3×3×3 k-mesh): 8.2 min on 16 vCPUs (AMD EPYC).", "Our DFT code, r²SCAN DFPT Raman tensors and χ⁽²⁾ with their ground state (40 atoms, 2×2×2 k-mesh, 4×4×4 k-mesh for the field's response in a reduced basis): 65 min on 16 vCPUs (Intel Xeon).", "Together these used 19 vCPU-hours."]}}